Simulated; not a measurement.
{"formula": "Y2Cu3ZnGa4", "space_group": "P-4m2", "property": "plasma frequency and Fermi velocity", "method": {"name": "r²SCAN", "program": "The DFT code and BoltzTraP2 26.3.1", "known_error": "In our tests on 28 metals, its plasma frequencies missed the measured ones by 13% in the median and were mostly too high, most of all in the magnets Fe and FeSn, at 1.7 and 2.6 times the measured."}, "notes": ["BoltzTraP2 interpolated the bands from 315 irreducible k-points. The sums over the Fermi surface are at 300 K, without spin–orbit coupling. The plasma frequency is Drude's, unscreened. All electrons are taken to have one mean free path λ, which isn't calculated. Correlations that make electrons heavier are left out."], "values": {"plasma_frequency_eV": 5.72, "rms_fermi_velocity_1e5_m_per_s": 7.67, "resistivity_times_mean_free_path_1e-16_ohm_m2": 12.0, "lowest_plasma_frequency_eV": 5.32, "highest_plasma_frequency_eV": 5.91, "resistivity_times_mean_free_path_along_best_axis_1e-16_ohm_m2": 11.0, "resistivity_times_mean_free_path_along_worst_axis_1e-16_ohm_m2": 14.4}, "structure": {"cell": {"a": 4.086, "c": 10.2}, "sites": [["Y", "2g", 0, 0.5, 0.2513], ["Cu", "1a", 0, 0, 0], ["Cu", "2g", 0, 0.5, 0.6313], ["Zn", "1b", 0.5, 0.5, 0], ["Ga", "1c", 0.5, 0.5, 0.5], ["Ga", "1d", 0, 0, 0.5], ["Ga", "2g", 0, 0.5, 0.8618]], "relaxed_in": "r²SCAN", "starting_structure": "a calculated one from the Alexandria database"}, "ground_state": {"method": "r²SCAN", "program": "dft", "energy_above_hull_meV_per_atom": 0, "magnetic_order": "none"}, "notes_on_the_results": {"notes": ["The plasma frequency is 5.91 eV in the ab plane and 5.32 along c, with a root mean square of 5.72. On their own k-mesh, these sums have 0.36 states per eV and atom at the Fermi level.", "The resistivity times λ is 11.0 × 10⁻¹⁶ Ω m² in the ab plane and 14.4 along c, with a harmonic mean of 12.0."]}, "run_times": {"this_property": ["r²SCAN single point with band energies (10 atoms, 256 k-points, bands at 56 k-points): 20 s on 4 vCPUs (AMD EPYC).", "r²SCAN single point with band energies, 4 runs (10 atoms, 256 k-points): from 11 s (bands at 135 k-points) to 26 s (bands at 320 k-points) on 16 vCPUs (AMD EPYC), summing to 74 s.", "BoltzTraP2, band interpolation and Boltzmann transport, 3 runs (10 atoms, 6 bands): from 7 s (56 irreducible k-points) to 12 s (315 irreducible k-points) on 4 vCPUs (AMD EPYC), summing to 29 s.", "Together these used 23 vCPU-minutes."]}}